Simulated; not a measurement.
{"formula": "AgGaTeSe", "space_group": "I2_12_12_1", "property": "band gap under pressure", "method": {"name": "r²SCAN+rVV10, from cells of slightly less and more volume with the shape and atoms relaxed, at 0 K", "program": "dft", "known_error": "In our tests of r²SCAN on nine mostly stiff crystals without moments, the gap's dE/d ln V was on average 1.0 eV from the measured one and its dE/dP 7 meV per GPa, though a soft crystal's error per GPa can be many times that."}, "notes": ["The slopes leave out spin–orbit coupling, which can change them.", "The remaining notes are on the crystal's structure and ground state.", "r²SCAN+rVV10 puts Cu's and Ag's filled d levels too high, so such a compound's gap is typically 0.6 to 1.1 eV too narrow, and can close.", "With spin–orbit coupling a gap in r²SCAN+rVV10 is usually too narrow, so it needn't be nearer the real one than the gap without."], "values": {"gap_slope_with_pressure_meV_per_GPa": 54.9, "gap_slope_with_log_volume_eV": -2.91, "least_direct_gap_slope_with_log_volume_eV": -2.91, "hydrostatic_bulk_modulus_GPa": 53.0}, "structure": {"cell": {"a": 6.056, "b": 6.284, "c": 11.436}, "sites": [["Ag", "4c", 0, 0.25, 0.1086], ["Ga", "4c", 0, 0.25, 0.6192], ["Te", "4a", 0.7381, 0, 0.25], ["Se", "4b", 0.25, 0.9623, 0]], "relaxed_in": "r²SCAN+rVV10", "starting_structure": "a calculated one from the Materials Project"}, "ground_state": {"method": "r²SCAN+rVV10", "program": "dft", "energy_above_hull_meV_per_atom": 15, "band_gap_eV": 0.81, "band_gap_with_spin_orbit_eV": 0.67, "magnetic_order": "none"}, "notes_on_the_results": {"notes": ["With 2% less and more volume (steps of 0.02 in ln V), and the shape and atoms relaxed, the pressure changes by +1.11 and −1.01 GPa, which is a bulk modulus of 53.0 GPa. Each 1% of volume changes a by 0.37%, b by 0.21% and c by 0.41%.", "The r²SCAN+rVV10 gap changes by +59 meV when squeezed and by −57 meV when stretched, so dE/d ln V is −2.91 eV and dE/dP is 54.9 meV per GPa.", "The gap stays direct, so the least direct gap has nearly the same slope."]}, "run_times": {"this_property": ["r²SCAN+rVV10 relaxation in a fixed cell, 8 runs (8 atoms, 180 k-points): from 9 s (1 step) to 22 s (5 steps) on 16 vCPUs (AMD EPYC), summing to 2.1 min.", "r²SCAN+rVV10 single point with band energies, 3 runs (8 atoms, 5×5×5 k-mesh, bands at 35 k-points): 20 to 24 s each on 4 vCPUs (AMD EPYC), summing to 67 s.", "Together these used 38 vCPU-minutes."]}}